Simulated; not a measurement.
{"formula": "Rb4NaZn3F12", "space_group": "Im-3m", "property": "plasma frequency and Fermi velocity", "method": {"name": "r²SCAN", "program": "The DFT code and BoltzTraP2 26.3.1", "known_error": "In our tests on 28 metals, its plasma frequencies missed the measured ones by 13% in the median and were mostly too high, most of all in the magnets Fe and FeSn, at 1.7 and 2.6 times the measured."}, "notes": ["BoltzTraP2 interpolated the bands from 35 irreducible k-points. The sums over the Fermi surface are at 300 K, without spin–orbit coupling. The plasma frequency is Drude's, unscreened. All electrons are taken to have one mean free path λ, which isn't calculated. Correlations that make electrons heavier are left out.", "These are the figures of the magnetic order that is given, and can change much with that order.", "The remaining notes are on the crystal's structure and ground state.", "Without a U, r²SCAN can turn an insulating oxide or halide with moments into a metal.", "r²SCAN can give a metal moments that are too large, or that the real one lacks, and can choose the wrong order."], "caution": "The crystal's structure or ground state is in some doubt; see the notes after the results.", "structure": {"cell": {"a": 8.307}, "sites": [["Rb", "8c", 0.25, 0.25, 0.25], ["Na", "2a", 0, 0, 0], ["Zn", "6b", 0, 0.5, 0.5], ["F", "12d", 0.25, 0, 0.5], ["F", "12e", 0.2715, 0, 0]], "relaxed_in": "r²SCAN", "starting_structure": "a calculated one from the Alexandria database"}, "values": {"plasma_frequency_eV": 1.04, "rms_fermi_velocity_1e5_m_per_s": 1.32, "resistivity_times_mean_free_path_1e-16_ohm_m2": 63.6, "spin_polarisation_of_current_percent": -100}, "ground_state": {"method": "r²SCAN", "program": "dft", "energy_above_hull_meV_per_atom": 0, "magnetic_order": "ferromagnetic", "kind_of_order_is_decided_in_this_method": false}, "notes_on_the_results": {"notes": ["The mean plasma frequency is 0.00 eV for the majority spin and 1.04 eV for the minority spin, which add in squares. In these sums the two spins have 0.00 and 0.34 states per eV and atom. With one relaxation time, the current's spin polarisation is 100%, in favour of the minority spin.", "The remaining notes are on the crystal's structure and ground state.", "The ground state's Fermi level lies about 0.2 eV below a gap of about 5.8 eV, with 1 hole between them for every 20 atoms. A functional without exact exchange, or a high symmetry, can spread out a carrier that the real crystal traps."]}, "run_times": {"this_property": ["r²SCAN single point with band energies, 3 runs (20 atoms, 7×7×7 k-mesh, spin-polarised): from 15 s (bands at 20 k-points) to 56 s (bands at 320 k-points) on 16 vCPUs (Intel Xeon), summing to 91 s.", "BoltzTraP2, band interpolation and Boltzmann transport, 2 runs (20 atoms, 6 bands): 3 s (20 irreducible k-points) and 3 s (35 irreducible k-points) on 4 vCPUs (AMD EPYC).", "Together these used 25 vCPU-minutes."]}}